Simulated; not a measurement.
{"formula": "LiPN2", "space_group": "I-42d", "property": "Seebeck coefficient against doping and temperature", "of": {"carriers": "holes"}, "method": {"name": "Boltzmann equation at a constant relaxation time, on r²SCAN's bands with spin–orbit coupling", "program": "The DFT code and BoltzTraP2 26.3.1", "known_error": "In our only tests with gaps over 1 eV in r²SCAN, on three oxides and TiCoSb, whose gaps reach 2.2 eV, it fell short of all 14 measured coefficients, typically by a third."}, "notes": ["BoltzTraP2 interpolated the bands from 182 k-points that symmetry leaves distinct, and misses further points near the edges by about 1 meV.", "Each mass is that of one parabolic band with as many holes and the same conductivity or Seebeck coefficient.", "The values without an axis are for grains of all orientations side by side.", "While one sign of carrier conducts, the coefficient depends on how the relaxation time changes with energy, and not on its length. The second set of values has scattering in proportion to the density of states, which in doped crystals missed measurements by more, nearly always falling short, and sometimes had the wrong sign.", "Doping only moves the Fermi level in the static crystal's bands, which is crude at 10²¹ per cm³. Phonon drag and polarons are left out, and whether the crystal can be so doped or so heated isn't calculated.", "The remaining notes are on the crystal's structure and ground state.", "The gap in r²SCAN is typically 20 to 30% too narrow, by our tests."], "caution": "Some of these results are doubtful; see the notes after them.", "structure": {"cell": {"a": 4.527, "c": 7.252}, "sites": [["Li", "4a", 0, 0, 0], ["P", "4b", 0, 0, 0.5], ["N", "8d", 0.3314, 0.25, 0.125]], "relaxed_in": "r²SCAN", "starting_structure": "a measured one from the Crystallography Open Database"}, "values": {"net_doping_per_cm3": [1e+18, 1e+19, 1e+20, 1e+21], "seebeck_coefficient_microvolt_per_K": {"300 K": [653, 455, 262, 107], "600 K": [764, 565, 369, 189], "900 K": [825, 627, 430, 239]}, "seebeck_coefficient_with_scattering_by_density_of_states_microvolt_per_K": {"300 K": [592, 395, 204, 44], "600 K": [683, 485, 288, 105], "900 K": [744, 545, 348, 158]}, "seebeck_coefficient_by_axis_microvolt_per_K": {"a": {"300 K": [653, 455, 262, 106], "600 K": [762, 564, 368, 188], "900 K": [825, 627, 429, 239]}, "c": {"300 K": [652, 455, 262, 109], "600 K": [765, 567, 371, 191], "900 K": [826, 628, 430, 239]}}, "conductivity_over_relaxation_time_1e18_per_ohm_m_s": {"300 K": [0.021, 0.21, 2.1, 19], "600 K": [0.017, 0.17, 1.7, 16], "900 K": [0.013, 0.13, 1.3, 12]}, "conductivity_over_relaxation_time_by_axis_1e18_per_ohm_m_s": {"a": {"300 K": [0.019, 0.19, 1.8, 17], "600 K": [0.015, 0.15, 1.5, 13], "900 K": [0.012, 0.12, 1.2, 11]}, "c": {"300 K": [0.026, 0.26, 2.6, 23], "600 K": [0.022, 0.22, 2.1, 20], "900 K": [0.017, 0.17, 1.7, 16]}}, "fermi_level_below_the_valence_band_top_eV": {"300 K": [-0.13, -0.07, -0.01, 0.09], "600 K": [-0.33, -0.21, -0.09, 0.05], "900 K": [-0.56, -0.38, -0.2, -0.01]}, "conductivity_mass_in_electron_masses": {"300 K": [1.3, 1.3, 1.4, 1.5], "600 K": [1.6, 1.6, 1.7, 1.8], "900 K": [2.1, 2.1, 2.1, 2.3]}, "seebeck_mass_in_electron_masses": {"300 K": [3.4, 3.4, 3.5, 3.9], "600 K": [4.1, 4.1, 4.1, 4.4], "900 K": [4.4, 4.4, 4.4, 4.5]}, "highest_power_factor_over_relaxation_time_1e10_W_per_m_K2_s": {"300 K": 22, "600 K": 56, "900 K": 71}, "doping_at_that_power_factor_per_cm3": {"300 K": 1e+21, "600 K": 1e+21, "900 K": 1e+21}, "seebeck_coefficient_at_that_power_factor_microvolt_per_K": {"300 K": 107, "600 K": 189, "900 K": 239}, "gap_of_these_bands_eV": 4.35}, "ground_state": {"method": "r²SCAN", "program": "dft", "energy_above_hull_meV_per_atom": 0, "magnetic_order": "none"}, "notes_on_the_results": {"notes": ["The bands have a gap of 4.35 eV, against a gap of 4.35 eV without spin–orbit coupling.", "Within 0.3 eV of their top, the valence bands have maxima at the zone-boundary point k = (0.5, 0, 0.5) (4 valleys), at a point near k = (0.19, 0, 1) (4 valleys, 0.14 eV lower) and at the zone-boundary point k = (0, 0, 1) (one valley, 0.18 eV lower). Here k is in the reciprocal axes of the conventional cell. Valleys with a barrier of under 15 meV between them count as one.", "The highest power factor is sought among the dopings of 10¹⁷ to 10²¹ per cm³ that give the coefficient the carriers' own sign, and leave the Fermi level within 0.5 eV of the gap. At 300, 600 and 900 K it is still rising at one of those limits."]}, "run_times": {"this_property": ["r²SCAN+SOC single point with band energies, 2 runs (8 atoms, 5×5×5 k-mesh): 4 s (bands at 59 k-points) and 10 s (bands at 144 k-points) on 16 vCPUs (AMD EPYC).", "r²SCAN+SOC single point with band energies (8 atoms, 5×5×5 k-mesh, bands at 19 k-points): 8 s on 4 vCPUs (AMD EPYC).", "BoltzTraP2, band interpolation and Boltzmann transport (8 atoms, 10 bands, 182 irreducible k-points): 10 s on 4 vCPUs (AMD EPYC).", "BoltzTraP2, band interpolation and search for valleys (8 atoms, 10 bands, 182 irreducible k-points): 6 s on 4 vCPUs (AMD EPYC).", "Together these used 5.3 vCPU-minutes."]}}